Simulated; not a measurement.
{"formula": "CsAlTe3", "space_group": "P2_1/c", "property": "band gap under pressure", "method": {"name": "r²SCAN+rVV10, from cells of slightly less and more volume with the shape and atoms relaxed, at 0 K", "program": "dft", "known_error": "In our tests of r²SCAN on nine mostly stiff crystals without moments, the gap's dE/d ln V was on average 1.0 eV from the measured one and its dE/dP 7 meV per GPa, though a soft crystal's error per GPa can be many times that."}, "notes": ["The slopes leave out spin–orbit coupling, which can change them.", "The remaining notes are on the crystal's structure and ground state.", "The gap in r²SCAN+rVV10 is typically 20 to 30% too narrow, by our tests."], "caution": "Some of these results are doubtful; see the notes after them.", "structure": {"cell": {"a": 8.08, "b": 13.905, "c": 7.183, "beta": 103.12}, "sites": [["Cs", "4e", 0.2392, 0.0794, 0.2067], ["Al", "4e", 0.3246, 0.7263, 0.3483], ["Te", "4e", 0.044, 0.6789, 0.8547], ["Te", "4e", 0.2248, 0.5687, 0.1546], ["Te", "4e", 0.49, 0.1676, 0.8261]], "relaxed_in": "r²SCAN+rVV10", "starting_structure": "a calculated one from the Materials Project"}, "values": {"gap_slope_with_pressure_meV_per_GPa": -95.9, "gap_slope_with_log_volume_eV": 1.27, "least_direct_gap_slope_with_log_volume_eV": -0.14, "hydrostatic_bulk_modulus_GPa": 13.3}, "ground_state": {"method": "r²SCAN+rVV10", "program": "dft", "energy_above_hull_meV_per_atom": 8, "band_gap_eV": 1.52, "band_gap_with_spin_orbit_eV": 1.48, "magnetic_order": "none"}, "notes_on_the_results": {"notes": ["With 2% less and more volume (steps of 0.02 in ln V), and the shape and atoms relaxed, the pressure changes by +0.28 and −0.25 GPa, which is a bulk modulus of 13.3 GPa. Each 1% of volume changes a by 0.40%, b by 0.26% and c by 0.37%, and the angles too.", "The r²SCAN+rVV10 gap changes by −25 meV when squeezed and by +26 meV when stretched, so dE/d ln V is 1.27 eV and dE/dP is −95.9 meV per GPa.", "The least direct gap changes by +4 meV when squeezed and by −2 meV when stretched, so its dE/d ln V is −0.14 eV and its dE/dP is 10.8 meV per GPa.", "A slope of under 1 eV in the volume is within the method's error, so even its sign is unsure."]}, "run_times": {"this_property": ["r²SCAN+rVV10 relaxation in a fixed cell, 9 runs (20 atoms, 48 k-points): from 16 s (1 step) to 52 s (6 steps) on 16 vCPUs (AMD EPYC), summing to 4.8 min.", "r²SCAN+rVV10 single point with band energies, 3 runs (20 atoms, 12 k-points, bands at 41 k-points): 20 to 24 s each on 16 vCPUs (AMD EPYC), summing to 67 s.", "Together these used 95 vCPU-minutes."]}}